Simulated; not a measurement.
{"formula": "Pb2CdUO8", "space_group": "Cmmm", "property": "effective masses", "method": {"name": "r²SCAN without spin–orbit coupling or phonons, as the bare bands' conductivity masses, averaged over each edge's carriers at 300 K", "program": "The DFT code and BoltzTraP2 26.3.1", "known_error": "We have no test on f bands, whose masses depend strongly on the functional."}, "notes": ["A carrier's mass is the harmonic mean over directions.", "The distance to the next band is the least at one k-point, among the states within 0.1 eV of the edge.", "In reality an actinide's 5f bands are much changed by spin–orbit coupling and by correlation, which are left out, so the figures for any edge that is made of them are only a rough guide.", "Coordinates of k are in the reciprocal axes of the conventional cell.", "The remaining notes are on the crystal's structure and ground state.", "Where empty 5f levels set the gap, that in r²SCAN can be far narrower than a hybrid functional's, and we haven't tested it against measurement.", "With spin–orbit coupling a gap in r²SCAN is usually too narrow, so it needn't be nearer the real one than the gap without."], "structure": {"cell": {"a": 7.214, "b": 7.209, "c": 6.67}, "sites": [["Pb", "4k", 0, 0, 0.2459], ["Cd", "2b", 0.5, 0, 0], ["U", "2c", 0.5, 0, 0.5], ["O", "4g", 0.1912, 0, 0], ["O", "4h", 0.1934, 0, 0.5], ["O", "8n", 0, 0.3072, 0.279]], "relaxed_in": "r²SCAN", "starting_structure": "a calculated one from the Alexandria database"}, "values": {"electron_mass_mₑ": 1.7, "electron_masses_by_direction_mₑ": {"along c": 0.78, "along a": 3.0, "along b": 5.1}, "electron_density_of_states_mass_mₑ": 3.5, "effective_density_of_conduction_states_at_300_K_per_cm3": 1.6e+20, "conduction_bottom_at": "near k = (0, 0.2, 0)", "distance_to_the_next_conduction_band_eV": 0.36, "hole_mass_mₑ": 1.7, "hole_masses_by_direction_mₑ": {"along b": 1.1, "along c": 1.6, "along a": 3.6}, "hole_density_of_states_mass_mₑ": 1.8, "effective_density_of_valence_states_at_300_K_per_cm3": 5.9e+19, "valence_top_at": "zone-boundary point k = (0, 0, 0.5)", "distance_to_the_next_valence_band_eV": 0.11}, "ground_state": {"method": "r²SCAN", "program": "dft", "energy_above_hull_meV_per_atom": 40, "magnetic_order": "none"}, "run_times": {"this_property": ["r²SCAN single point with band energies, 2 runs (12 atoms, 72 k-points): 10 s (bands at 1 k-point) and 17 s (bands at 62 k-points) on 4 vCPUs (Intel Xeon).", "r²SCAN single point with band energies, 4 runs (12 atoms, 72 k-points): from 13 s (bands at 255 k-points) to 19 s (bands at 259 k-points) on 16 vCPUs, summing to 64 s.", "BoltzTraP2, band interpolation and Boltzmann transport (12 atoms, 6 bands, 536 irreducible k-points): 5 s on 4 vCPUs (AMD EPYC).", "Together these used 19 vCPU-minutes."]}}